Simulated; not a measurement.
{"step": "HCOOH* → COOH* + H*", "covered_by": "acac*, 4 in the cell, or 2.3 a nm²", "abbreviations": {"acac": "acetylacetonate, C5H7O2"}, "face": "Mo(110)", "about": "Part of a network of reactions for the thermal atomic layer deposition of Mo on itself. The slab was cut from the crystal at rev-vdW-DF2's lattice (a = 3.149 Å), and is 6.7 Å thick, with its lowest 50% of atoms held. In rev-vdW-DF2's tests of this slab with Cl, CO and an adatom, a finer k-mesh than the energies' moved an energy of adsorption by up to 0.03 eV (1.5%), a wider cell (where the site was the same) by 0.02 eV (0.8%), and more held layers by 0.02 eV (0.9%), where the percentages are of those energies' mean size. ", "method": "Plane-wave PAW DFT in our DFT code. rev-vdW-DF2 made the structures and vibrations, from starts that learned potentials proposed, and r²SCAN+rVV10, optB88-vdW and RPBE are single points on those structures. optB88-vdW is close kin to rev-vdW-DF2, so their agreement shows little. RPBE has no dispersion, so it binds large fragments too weakly, to the slab and to each other. A star marks what is adsorbed. Energies are electronic, with no zero-point energy unless they say so. PET-MAD ran with D3 dispersion. The slab is Mo100, with its lowest 50 atoms held, in a cell of 1.75 nm² by 25 Å, with a dipole correction. Its k-mesh is 2×2 shifted for structures and 3×3 for energies, which are extrapolated from a Gaussian smearing of 0.2 eV. Each energy had a search for lower electronic states. rev-vdW-DF2's also tested for a magnet, and the other methods have spin only where it found one. In a bond or a structure the slab's atoms are marked (s) and the layer's (l), and z is from the slab's highest atom under the layer alone. Atoms count as bonded within 1.22 times the sum of their covalent radii plus 0.1 Å, and hollows of different stacking aren't told apart. Wavenumbers are with the slab held still, so by the reduced mass the stretch of a bond to one of its atoms is too low, by up to about half where that atom is much the lighter. The layer is held still too, so the stretch of a heavy atom's bond to one of its light atoms can be several times too low. The layer's copies are spectators, and whatever the equation names is added to them. Every structure has that same count, which stay whole on the slab but are arranged anew, and its energy is taken against the layer alone, as its own search arranged it, which needn't be the lowest way. What is added can squeeze the spectators into the rest of a small cell, which can cost more than on a wide face at this coverage. Only a metal atom that is added, bare or in a complex, may bond to spectators, and not if one of its ligands is their like. Any other bond to one counts as another species, and so as another step. Whether such a layer would form, or last at a process's temperature, isn't tested here. Each reactant and product is at its lowest found, in a cell of its own with the whole layer.", "the_layer_alone_in_rev-vdW-DF2": {"copies_by_their_bonds": {"C to 1 Mo (×2); C to 2 Mo; O to 2 Mo (×2)": 3, "C to 2 Mo (×3); O to 2 Mo; O to 3 Mo": 1}}, "search": "The learned potential PET-MAD began 18 scans and 40 guesses with the bonds half made, tried tops in 64 further arrangements of the spectators, and refined the lowest. DFT tried 3 of its lowest paths, and a lower one may exist. Moves between sites, of the spectators too, are taken to be faster than the step.", "known_errors": ["Against 15 barriers of small molecules on Ru, Rh, Ir and NiAl, derived from measurements (three are those of functionals that match molecular beams, one of them RPBE), the mean absolute error was 0.41 eV (46% of the mean size) in rev-vdW-DF2, 0.50 (55%) in r²SCAN+rVV10, 0.35 (39%) in optB88-vdW and 0.16 (18%) in RPBE. On average rev-vdW-DF2 put the 7 from the gas 0.56 eV (77%) too low, the 5 splittings on the surface 0.29 eV (31%) too low and the 3 recombinations 0.28 eV (22%) too high. In rev-vdW-DF2, 29 differences between them of over 0.2 eV (0.87 on average) were 58% off, and 86% had the right sign. So rev-vdW-DF2 missed our pass mark (0.2 eV and 25%, with differences under 50% off and 85% right in sign). RPBE met it. Trends between faces are barely tested. No measured case had a halogen, a precursor or a large ligand, or was on Mo or a silicide.", "That check is of clean faces. Among spectators only two values were checked, water's binding among O on Ru and CO's barrier to burning among O on Rh (with 0.44 of a layer, against the measured 0.5), and the mean absolute error was 0.18 eV (20% of the mean size) in rev-vdW-DF2, 0.33 (37%) in r²SCAN+rVV10, 0.18 (21%) in optB88-vdW and 0.27 (30%) in RPBE. These are too few for a pass.", "A lower arrangement may exist. A fragment that is no step's reactant has seldom had such a start.", "Of 161 random states and tops on covered faces, a search twice as long from another seed found one lower by over 0.1 eV for 29 (18%), by 1.12 eV at most, and only a higher one for 25. It found one for 1 of the 2 that had none.", "In 14 random cases with no spin in the narrower cells, VASP's r²SCAN+rVV10 gave the saddles' heights over their two ends within 0.008 eV of this program's on average (1.0% of their mean size), and 0.04 eV at worst."], "outcome": "The top is a saddle that was converged on DFT's forces, with a negative curvature along its mode. DFT relaxations from its two sides gave the structures before and after it. Those could stop at 0.05 eV/Å, so either may be a shelf and no true minimum. The saddle's mode hardly changes the reacting C–H distance, so it's mainly another motion, such as a turn, a slide or an approach to the slab.", "top_above_the_reactants_eV": {"covered": {"rev-vdW-DF2": 0.17, "r²SCAN+rVV10": 0.23, "optB88-vdW": 0.2, "RPBE": 0.01, "range": "0.22 eV, 144% of their mean size (0.06 eV without RPBE)"}, "clean": {"rev-vdW-DF2": 0.42, "r²SCAN+rVV10": 0.41, "optB88-vdW": 0.49, "RPBE": 0.29}}, "top_above_the_free_molecule_eV": {"covered": {"rev-vdW-DF2": -1.02, "r²SCAN+rVV10": -1.21, "optB88-vdW": -1.03, "RPBE": 0.15, "range": "1.36 eV, 160% of their mean size (0.19 eV without RPBE)", "signs": "differ, but only by RPBE's"}, "clean": {"rev-vdW-DF2": -1.27, "r²SCAN+rVV10": -1.53, "optB88-vdW": -1.23, "RPBE": -0.38}}, "top_above_the_products_eV": {"covered": {"rev-vdW-DF2": 0.67, "r²SCAN+rVV10": 0.96, "optB88-vdW": 0.46, "RPBE": 0.55, "range": "0.50 eV, 76% of their mean size (0.50 eV without RPBE)"}, "clean": {"rev-vdW-DF2": 0.84, "r²SCAN+rVV10": 0.94, "optB88-vdW": 0.83, "RPBE": 0.79}}, "reaction_energy_eV": {"covered": {"rev-vdW-DF2": -0.51, "r²SCAN+rVV10": -0.73, "optB88-vdW": -0.25, "RPBE": -0.54, "range": "0.48 eV, 95% of their mean size (0.48 eV without RPBE)", "signs": "agree"}, "clean": {"rev-vdW-DF2": -0.42, "r²SCAN+rVV10": -0.53, "optB88-vdW": -0.34, "RPBE": -0.51}}, "rise_of_the_top_from_the_clean_face_eV": {"rev-vdW-DF2": 0.25, "r²SCAN+rVV10": 0.31, "optB88-vdW": 0.2, "RPBE": 0.53, "range": "0.33 eV, 102% of their mean size (0.11 eV without RPBE)", "signs": "agree"}, "rates": {"about": "By transition-state theory, at kT/h over the highest in free energy of the top and the two sides, with no tunnelling, diffusion or count of equivalent paths. Where two fragments meet, a constant is per site, and is to be multiplied by both coverages. The adsorbate's atoms vibrate harmonically on a rigid slab, with imaginary modes and those under 50 cm⁻¹ raised to that, which understates the entropy of what is loosely bound. They leave out the layer's own vibrations and the entropy of its arrangements.", "°C": [200, 300, 400], "forward": {"rev-vdW-DF2_zero_point_change_to_the_top_eV": -0.06, "rev-vdW-DF2_prefactor_over_the_top_at_300_°C_per_s": "5.8e+12", "log10_rate_constant_per_s": {"rev-vdW-DF2": [11.6, 11.9, 12.0], "r²SCAN+rVV10": [10.9, 11.3, 11.5], "optB88-vdW": [11.2, 11.5, 11.7], "RPBE": [13.0, 13.1, 13.1], "range": [2.1, 1.8, 1.6], "range_without_RPBE": [0.7, 0.6, 0.5]}}, "backward": {"rev-vdW-DF2_zero_point_change_to_the_top_eV": 0.06, "rev-vdW-DF2_prefactor_over_the_top_at_300_°C_per_s": "1.9e+12", "log10_rate_constant_per_s": {"rev-vdW-DF2": [4.5, 5.9, 6.8], "r²SCAN+rVV10": [1.5, 3.3, 4.7], "optB88-vdW": [6.8, 7.7, 8.4], "RPBE": [5.5, 6.8, 7.7], "range": [5.3, 4.4, 3.7], "range_without_RPBE": [5.3, 4.4, 3.7]}}, "from_the_gas": {"about": "Of an ideal gas that is trapped at every collision, and then either leaves or takes this step, on 15 sites a nm². It assumes a free way to where the path begins, which may be a ready hole in the layer, so the real chance may be orders of magnitude lower.", "collisions_per_site_and_s_at_10_Pa": [12000.0, 11000.0, 10000.0], "log10_chance_per_collision_if_the_way_in_is_free": {"rev-vdW-DF2": [0.0, 0.0, 0.0], "r²SCAN+rVV10": [0.0, 0.0, 0.0], "optB88-vdW": [0.0, 0.0, 0.0], "RPBE": [-6.7, -6.3, -5.9], "range": [6.7, 6.3, 5.9], "range_without_RPBE": [0.0, 0.0, 0.0]}}}, "in_rev-vdW-DF2": {"apart": {"HCOOH*": "O to 2 Mo; C to 3 Mo; O to 1 Mo", "H*": "H to 3 Mo", "COOH*": "O to 2 Mo; C to 2 Mo"}, "along_the_path": {"before": {"eV_against_the_top_on_the_structures_mesh": -0.02, "parting_C2–H3_Å": 1.17, "bonded": "O to 2 Mo; C to 2 Mo; H to 1 Mo"}, "top": {"eV_against_the_top_on_the_structures_mesh": 0.0, "parting_C2–H3_Å": 1.2, "bonded": "O to 2 Mo; C to 2 Mo; H to 1 Mo"}, "after": {"eV_against_the_top_on_the_structures_mesh": -0.83, "parting_C2–H3_Å": 2.72, "bonded": "O to 2 Mo; C to 2 Mo; H to 2 Mo"}}, "at_the_top": {"bonds_to_the_slab_Å": {"O1–Mo(s)": [2.14, 2.25], "C2–Mo(s)": [2.27, 2.34], "H3–Mo(s)": [1.99]}, "own_bonds_Å": {"O1–C2": 1.37, "C2–H3": 1.2, "C2–O4": 1.37, "O4–H5": 0.98}, "bader_charge_e": -0.81, "bader_charges_e": {"O1": -1.07, "C2": 0.78, "H3": -0.03, "O4": -1.09, "H5": 0.6}, "work_function_eV": {"the_layer_alone": 3.74, "with_it": 3.84}, "wavenumbers_cm-1": "213i 172 209 241 263 364 442 608 954 1006 1115 1281 1324 1928 3453", "to_the_nearest_spectators_Å": ["H5–O(l) 2.00", "O4–H(l) 2.27", "O1–H(l) 2.48"], "structure_Å": "O1 0.00 0.00 1.72; C2 0.94 0.99 1.75; H3 2.04 0.52 1.71; O4 0.81 1.76 2.88; H5 1.02 2.70 2.65; Mo(s) 0.38 -1.41 0.01; Mo(s) -0.59 1.10 -0.02; Mo(s) 2.13 1.17 -0.17; O(l) 0.01 4.10 1.63; H(l) -1.45 1.69 3.10; H(l) -1.81 -1.52 2.48"}}, "notes": ["Some of the clean face's values are from a cell of another width.", "In RPBE the reactant lies above the free molecule at this structure, so barriers and rates from that state mean little there."], "doubts": ["The barrier to getting through the layer from the gas has no estimate here, and may be what limits this step."], "run_times": ["a search for a fragment's layers with the learned potential PET-MAD (212 atoms): 4,289 s on 16 vCPUs (AMD EPYC).", "anneals by molecular dynamics, and relaxations with a learned potential, and not DFT (156 atoms): 136 s on one shared H100.", "relaxations with a learned potential, and not DFT (156 atoms): 3 s on one shared H100.", "rev-vdW-DF2 relaxation of a slab in our DFT code, 4 runs (156 atoms): 498 to 811 s each on 16 vCPUs (AMD EPYC).", "a run of our DFT code that needed more memory, 3 runs (156 to 161 atoms): 304 to 658 s each on 16 vCPUs (AMD EPYC, Intel Xeon).", "rev-vdW-DF2 single point on a slab in our DFT code, with a search for lower electronic states, 3 runs (156 to 161 atoms): 310 to 485 s each on 32 vCPUs (AMD EPYC).", "a search for a fragment's poses with the learned potential PET-MAD (105 atoms): 440 s on 16 vCPUs (AMD EPYC).", "a search for a step's saddles with the learned potential PET-MAD, 2 runs (105 to 161 atoms): 1,459 to 3,243 s each on 16 vCPUs (AMD EPYC, Intel Xeon).", "a search for a fragment's poses among spectators with the learned potential PET-MAD (161 atoms): 1,330 s on 16 vCPUs (Intel Xeon).", "rev-vdW-DF2 search for a saddle and its ends in our DFT code, with the learned potential PET-MAD choosing the steps (161 atoms): 6,173 s on 16 vCPUs (Intel Xeon).", "r²SCAN+rVV10 single point on a slab in our DFT code, with a search for lower electronic states, 2 runs (156 to 161 atoms): 312 to 420 s each on 16 vCPUs (AMD EPYC).", "optB88-vdW single point on a slab in our DFT code, with a search for lower electronic states, 2 runs (156 to 161 atoms): 167 to 179 s each on 16 vCPUs (AMD EPYC, Intel Xeon).", "RPBE single point on a slab in our DFT code, with a search for lower electronic states, 2 runs (156 to 161 atoms): 95 to 149 s each on 16 vCPUs (AMD EPYC).", "rev-vdW-DF2 single point on a slab in our DFT code, with a search for lower electronic states (156 atoms): 78 s on 16 vCPUs (AMD EPYC).", "rev-vdW-DF2 force constants of an adsorbate by finite differences in our DFT code (161 atoms): 3,528 s on 16 vCPUs (Intel Xeon)."]}